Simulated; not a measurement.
{"formula": "GaAlSb2", "space_group": "P-4m2", "property": "electric field gradients and quadrupole couplings", "method": {"name": "r²SCAN+rVV10", "program": "dft", "known_error": "In our tests on 74 crystals, 83 quadrupole couplings of various elements lay typically 10% from the measured ones, and within 25% four times in five, though small ones can be far off."}, "notes": ["The gradients are for atoms at rest. Vzz is the tensor's principal value of largest size. A coupling is the size of eQVzz/h, for the isotope's tabulated quadrupole moment Q (Stone, IAEA, INDC(NDS)-0833, 2021).", "Spin–orbit coupling is left out, which can move the gradients at and beside Sb. In our tests it moved some heavy elements' by next to nothing, and Bi's in Bi₂Se₃ by over half.", "The remaining notes are on the crystal's structure and ground state.", "Without spin–orbit coupling, a narrow gap in r²SCAN+rVV10 of a compound of Sb, Te, Hg or Tl can be too wide as well as too narrow.", "With spin–orbit coupling a gap in r²SCAN+rVV10 is usually too narrow, so it needn't be nearer the real one than the gap without."], "caution": "Some of these results are doubtful; see the notes after them.", "values": {"sites": {"Ga": {"Vzz_1e21_V_per_m2": -0.018, "asymmetry": 0.0, "isotope": "69Ga", "quadrupole_coupling_size_MHz": 0.074, "highest_NQR_line_MHz": 0.037}, "Al": {"Vzz_1e21_V_per_m2": 0.0}, "Sb": {"Vzz_1e21_V_per_m2": -6.55, "asymmetry": 0.95, "Vzz_axis": "at right angles to c", "isotope": "121Sb", "quadrupole_coupling_size_MHz": 86.1, "highest_NQR_line_MHz": 22.9}}}, "structure": {"cell": {"a": 4.338, "c": 6.129}, "sites": [["Ga", "1a", 0, 0, 0], ["Al", "1c", 0.5, 0.5, 0.5], ["Sb", "2g", 0, 0.5, 0.2487]], "relaxed_in": "r²SCAN+rVV10", "starting_structure": "a calculated one from the Open Quantum Materials Database"}, "ground_state": {"method": "r²SCAN+rVV10", "program": "dft", "energy_above_hull_meV_per_atom": 4, "magnetic_order": "none"}, "notes_on_the_results": {"notes": ["By Löwdin's projections, Sb's p orbital along the axis of Vzz holds 1.20 electrons, and the two across it 1.15 each on average. These counts move charge from anions to cations, so they compare only between sites with like neighbours, and to about 0.03 electron. In our tests an imbalance of under 0.2 electron followed the gradient poorly.", "At Al, Vzz is under 0.005 in size, and is counted as zero.", "Where the asymmetry is near 1, Vzz's sign and axis say little."]}, "run_times": {"this_property": ["r²SCAN+rVV10 single point with electric field gradients (4 atoms, 360 k-points): 7 s on 4 vCPUs (AMD EPYC).", "r²SCAN+rVV10 single point (4 atoms, 360 k-points): 9 s on 4 vCPUs (AMD EPYC).", "Together these used 64 vCPU-seconds."]}}